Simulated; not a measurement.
{"formula": "Nb2Ni3Al", "space_group": "P6_3/mmc", "property": "Bader charges", "method": {"name": "r²SCAN, with Bader's analysis of the density", "program": "our DFT code", "known_error": "In our tests on over 100 crystals, our DFT code's and VASP's mean charges of an element differed by 0.01 e in the median, and by about 0.3 e at most, in perchlorates, where our DFT code's match a calculation with all the electrons."}, "notes": ["A Bader charge is not an oxidation state: in a salt it's usually smaller, and in an alloy it also counts how the atoms share the space.", "Our own script averages the atoms' charges, and gives any maximum of the density on a bond between two like atoms of a non-metal or metalloid to those atoms.", "Electrons between the atoms, as in an electride, count as an atom's unless the density has a maximum there.", "The remaining notes are on the crystal's structure and ground state.", "r²SCAN can give a metal moments that are too large, or that the real one lacks, and can choose the wrong order."], "structure": {"cell": {"a": 4.891, "c": 7.734}, "sites": [["Nb", "4f", "1/3", "2/3", 0.0658], ["Ni", "6h", 0.8289, 0.6578, 0.25], ["Al", "2a", 0, 0, 0]], "relaxed_in": "r²SCAN", "starting_structure": "a calculated one from the Alexandria database"}, "values": {"mean_charges_e": {"Nb": 0.86, "Ni": -1.09, "Al": 1.54}, "mean_basin_volumes_Å3": {"Nb": 14.9, "Ni": 14.5, "Al": 6.9}}, "ground_state": {"method": "r²SCAN", "program": "our DFT code", "energy_above_hull_meV_per_atom": 17, "magnetic_order": "ferromagnetic"}, "run_times": {"this_property": ["Our DFT code, r²SCAN single point with Bader charges (12 atoms, 700 k-points, spin-polarised): 29 s on 16 vCPUs (AMD EPYC)."]}}